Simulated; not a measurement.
{"formula": "TiAl2", "space_group": "I4_1/amd", "property": "electron–phonon coupling and superconductivity", "method": {"name": "Harmonic phonons and their coupling to the electrons by linear response in r²SCAN, without spin–orbit coupling, and then the isotropic Eliashberg equations, with an assumed μ* of 0.13, the conventional value (arXiv:cond-mat/9604124), which we take at the phonons' root mean square energy", "program": "dft", "known_error": "In our tests on 39 superconductors it gave 0.3 to 5.5 times the measured transition temperature, and typically 1.3 times, on 20 its λ was typically 1.5 times the value inferred from experiment, and a few metals that hardly superconduct, or don't, got transitions of up to 12 K."}, "notes": ["The mesh of phonons stands for a supercell 12 Å wide. The electrons' smearing of 0.4 eV, with which the phonons were calculated, can hide a weak charge-density wave. For the sums over the Fermi surface, the phonons and their coupling were interpolated onto a much denser mesh.", "A transition temperature of zero means that none was found down to 0.1 K."], "caution": "Some of these results are doubtful; see the notes after them.", "structure": {"origin_choice": 2, "cell": {"a": 3.95, "c": 24.167}, "sites": [["Ti", "8e", 0, 0.25, 0.2971], ["Al", "8e", 0, 0.25, 0.125], ["Al", "8e", 0, 0.25, 0.7887]], "relaxed_in": "r²SCAN", "starting_structure": "a calculated one from the Materials Project"}, "values": {"electron_phonon_coupling_lambda": 0.17, "lambda_by_the_element_that_moves": {"Ti": 0.07, "Al": 0.1}, "three_lowest_branches_share_of_lambda_percent": 13, "most_strongly_coupled_share_of_the_zone_that_gives_half_of_lambda_percent": 45, "superconducting_temperature_K": 0.0, "superconducting_temperature_at_other_mu_star_K": {"0.10": 0, "0.16": 0}, "superconducting_temperature_anisotropic_K": 0.0, "sommerfeld_coefficient_with_phonon_enhancement_mJ_per_K2_per_mol_of_formula_units": 2.6, "states_of_both_spins_at_fermi_level_per_eV_per_atom": 0.31, "plasma_energy_eV": 3.4, "root_mean_square_fermi_speed_1e6_m_per_s": 0.47, "coupling_weighted_logarithmic_mean_phonon_energy_meV": 29, "coupling_weighted_root_mean_square_phonon_energy_meV": 32, "lambda_times_mean_square_phonon_energy_meV2": 170, "phonon_energy_below_which_half_of_lambda_lies_meV": 29, "highest_phonon_energy_meV": 49}, "ground_state": {"method": "r²SCAN", "program": "dft", "energy_above_hull_meV_per_atom": 0, "magnetic_order": "none"}, "notes_on_the_results": {"notes": ["With an eighth of the points on the mesh for the Fermi surface, λ comes out within 1%. The full mesh's density of states is within 3% of the converged one. The phonons' own mesh wasn't refined. The phonons were calculated directly at none of the wavevectors that would double the primitive cell, so an instability there could be missed."]}, "run_times": {"this_property": ["r²SCAN single point, 2 runs (12 atoms): 6 s (49 k-points) and 14 s (484 k-points) on 4 vCPUs (Intel Xeon).", "r²SCAN relaxation (12 atoms, 200 k-points, 3 steps): 5 s on 16 vCPUs (AMD EPYC).", "r²SCAN DFPT electron–phonon coupling with its ground state, Boltzmann resistivity and Eliashberg equations (12 atoms, 243 k-points, 9-point q-mesh, 4,608-point fine k- and q-mesh): 34 min on 60 vCPUs (Intel Xeon).", "Together these used 34 vCPU-hours."]}}